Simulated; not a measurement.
{"formula": "CaCoP2O7", "space_group": "P-1", "property": "refractive index and optical absorption", "method": {"name": "r²SCAN+U by independent particles, moved to HSE06's gap, without excitons, local fields, phonons or spin–orbit coupling", "program": "dft", "known_error": "We have no test on magnets, and in our tests on 54 other crystals with direct gaps over 1.2 eV, it missed the refractive index measured below the gap by 3% on average."}, "notes": ["In a magnet one shift for all transitions is crude, and those within an ion's own shell, which colour many such crystals, are missing.", "The onsets share the error of HSE06's gap. In our tests on 44 magnetic insulators of 3d metals, HSE06 missed the measured gap, mostly an edge of absorption, by 0.7 eV on average, and was usually too wide.", "The remaining notes are on the crystal's structure and ground state.", "In our tests on oxides, the gap in r²SCAN with a U missed measured ones by 0.5 eV on average, and was about as often too wide as too narrow.", "r²SCAN+U can choose the wrong magnetic order, or give one to a crystal that really has none."], "caution": "The crystal's structure or ground state is in some doubt; see the notes after the results.", "values": {"refractive_index_at_long_wavelengths": 1.69, "electronic_permittivity": 2.85, "refractive_index_at_589_nm": 1.7, "refractive_index_at_589_nm_by_polarisation": {"at 35° from a": 1.69, "at 29° from c": 1.7, "at 9° from b": 1.72}, "birefringence_at_long_wavelengths": 0.021, "birefringence_at_589_nm": 0.023, "abbe_number": 68, "onset_of_direct_absorption_at_1_per_μm_eV": 5.2, "onset_above_band_gap_eV": 0.25, "onset_of_direct_absorption_at_10_per_μm_eV": 7.53, "direct_absorption_at_589_nm_per_μm": 0, "efficiency_of_an_ideal_solar_cell_0.5_μm_thick_by_direct_absorption_percent": 0.0}, "structure": {"cell": {"a": 6.564, "b": 6.544, "c": 6.463, "alpha": 96.83, "beta": 87.56, "gamma": 114.02}, "sites": [["Ca", "2i", 0.1915, 0.2367, 0.3695], ["Co", "2i", 0.225, 0.6, 0.8505], ["P", "2i", 0.2544, 0.7334, 0.3585], ["P", "2i", 0.3251, 0.1383, 0.873], ["O", "2i", 0.1326, 0.5526, 0.1777], ["O", "2i", 0.1383, 0.8821, 0.4383], ["O", "2i", 0.1508, 0.8992, 0.8786], ["O", "2i", 0.2565, 0.2929, 0.7643], ["O", "2i", 0.3026, 0.6132, 0.5267], ["O", "2i", 0.4328, 0.2485, 0.0856], ["O", "2i", 0.4821, 0.8991, 0.2699]], "relaxed_in": "r²SCAN+U (U = 2.3 eV on Co)", "starting_structure": "a calculated one from the Materials Project"}, "ground_state": {"method": "r²SCAN+U", "program": "dft", "energy_above_hull_meV_per_atom": 5, "magnetic_order": "antiferromagnetic"}, "notes_on_the_results": {"notes": ["Every transition is moved up by 1.16 eV, which makes the least direct gap 4.96 eV, as in HSE06. That is also its band gap.", "The transition across r²SCAN+U's least direct gap is forbidden or nearly so: its Kane energy 2|p|²/m is under 0.01 eV. No transition at that point up to 3.0 eV higher has a mean Kane energy of 1 eV.", "Some polarisation reaches 1 per μm at 5.13 eV, and at 6.10 eV all of them do, a spread of 0.97 eV.", "The remaining notes are on the crystal's structure and ground state.", "The crystal's relaxation moved far from the starting structure.", "The crystal lies 5 meV per atom above another structure of this formula, one built by analogy with a form of CaCuP₂O₇, in space group P2_1/c."]}, "run_times": {"this_property": ["HSE06 single point with band energies (44 atoms, 12 k-points, bands at 2 k-points, spin-polarised): 19 min on 16 vCPUs (AMD EPYC).", "r²SCAN+U single point with independent-particle optics, 2 runs (44 atoms, 90 k-points, spin-polarised): 2.1 min (1 k-point for the optics, 110 empty bands) and 32 min (156 empty bands) on 16 vCPUs (AMD EPYC).", "Together these used 14 vCPU-hours."]}}